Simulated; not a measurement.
{"formula": "CdP2", "space_group": "Pna2_1", "property": "point defect", "of": {"defect": "As on P's site", "site": ["P", "4a", 0.12, 0.4409, 0.3456]}, "method": {"name": "r²SCAN supercell at one k-point, searched from several starting structures in PBEsol, corrected for its size, and set against HSE06's band edges", "program": "VASP 6.6.1, with our DFT code for the band edges and the permittivity, and pydefect 0.10.1 for the correction", "known_error": "This sort of defect wasn't checked systematically, but donors' levels deeper than 0.1 eV were 0.4 eV from measured ones on average, and anion vacancies' 0.6 eV; formation energies were 0.5 eV off for Schottky and Frenkel pairs, nearly all in halides, and a like calculation of neutral oxygen vacancies was 0.8 eV off."}, "notes": ["An electron that might trap itself beside it wasn't sought. Only the nearest neighbours are listed, so longer bonds may be left out.", "The remaining notes are on the crystal's structure and ground state.", "The gap in r²SCAN is typically 20 to 30% too narrow, by our tests."], "caution": "Some of these results are doubtful; see the notes after them.", "values": {"host_band_gap_eV": 2.11, "stable_charges": [0], "transition_levels": [], "formation_energy_with_fermi_level_at_valence_band_top_eV": {"+2": 1.04, "0": 0.13}, "formation_energy_with_fermi_level_in_mid_gap_eV": 0.13, "growth_for_these_energies": {"favours_the_defect": "most", "chemical_potentials_from_elements_at_0_K_eV": {"As": -0.11, "P": -0.19}, "in_equilibrium_with": ["solid CdAs₂ from the Materials Project"]}}, "structure": {"cell": {"a": 9.931, "b": 5.434, "c": 5.202}, "sites": [["Cd", "4a", 0.1522, 0.1009, 0], ["P", "4a", 0.0065, 0.726, 0.1489], ["P", "4a", 0.12, 0.4409, 0.3456]], "relaxed_in": "r²SCAN", "starting_structure": "a measured one from the Crystallography Open Database"}, "ground_state": {"method": "r²SCAN", "program": "our DFT code", "energy_above_hull_meV_per_atom": 0, "magnetic_order": "none"}, "notes_on_the_results": {"notes": ["Charges from +2 to −2 were calculated, in a supercell of 48 atoms whose images lie 10.9 Å apart. There, at one mean-value k-point, away from Γ, VASP relaxed 16 defect structures with PBEsol, and then, with r²SCAN, the best at each charge that the defect held. A relaxation stops, often at its first step in the second functional, once it is predicted to gain under 4 meV more in the first or 8 meV in the second, and that gain is counted. One that runs out of steps may have up to 50 meV left. The size correction (after Kumagai and Oba) uses a static permittivity of 10.4 to 11.0 by axis. Of two sites it is on the one that is lowest at a charge of 0, by 0.01 eV in PBEsol. Its other charges were started only there, and on another site its levels may differ.", "Aligned by the mean electrostatic potential, HSE06's valence-band top lies 0.28 eV below r²SCAN's, and its conduction-band bottom 0.20 eV above r²SCAN's, whose gap is 1.64 eV with the supercell's settings. Unless it is said below, a deep level stays put while those edges move, so its depth changes by that edge's shift.", "The defect is neutral at every Fermi level, with no level in the gap. No positive state was found to be stable in the gap (though the crossing (+2/0) lies only 0.46 eV inside the valence band).", "At a charge of 0, it has 2 P at 2.29 to 2.32 Å and 2 Cd at 2.62 to 2.65 Å, where P had 2 P at 2.17 to 2.21 Å and 2 Cd at 2.55 to 2.60 Å.", "Another form of this crystal is 1 meV per atom lower, so this one may be unstable to a distortion that this supercell can't hold."]}, "run_times": {"this_property": ["Our DFT code, r²SCAN single point (12 atoms, 36 k-points): 11 s on 4 vCPUs (AMD EPYC).", "Our DFT code, HSE06 single point with band energies (12 atoms, 54 k-points, bands at 8 k-points): 2.1 min on 16 vCPUs (AMD EPYC).", "Our DFT code, r²SCAN single point with band energies (12 atoms, 64 k-points, bands at 4 k-points): 14 s on 4 vCPUs (AMD EPYC).", "Our DFT code, r²SCAN DFPT Γ-point phonons, permittivity and Born charges with their ground state (12 atoms, 75 k-points, 75-point k-mesh for the density and further k-points of its own for the field's response): 48 s on 16 vCPUs (AMD EPYC).", "pydefect, finite-size charge corrections, 14 runs: 2 s each on 4 vCPUs (AMD EPYC), summing to 28 s.", "Its runs, timed or not, include those on the perfect crystal, and any on an element, but not those behind its hull of competing phases."]}}